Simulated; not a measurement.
{"formula": "Rb2CuTaSe4", "space_group": "Fddd", "property": "point defect", "of": {"defect": "Dy on Cu's site"}, "method": {"name": "DD-RSH-CAM supercell at one k-point, with the atoms held where r²SCAN+rVV10 left them after a search in PBEsol, and corrected for its size, with the 4f electrons of Dy held in the core, as many as Dy³⁺ has", "program": "VASP 6.6.1, with our DFT code for the band gap and the permittivities, and pydefect 0.10.1 for the correction", "known_error": "This sort of defect wasn't checked systematically, but donors' levels deeper than 0.1 eV were 0.4 eV from measured ones on average, and anion vacancies' 0.2 eV; any level at which the 4f shell of Dy gains or loses an electron is missing, and so is any charge that needs one."}, "notes": ["Charges from +2 to −2 were calculated, in a supercell of 48 atoms whose images lie 11.0 Å apart. There, at one mean-value k-point, away from Γ, VASP relaxed 20 defect structures with PBEsol, and then, with r²SCAN+rVV10, the best at each charge that the defect held. A relaxation stops, often at its first step in the second functional, once it is predicted to gain under 4 meV more in the first or 8 meV in the second, and that gain is counted. One that runs out of steps may have up to 50 meV left. The size correction (after Kumagai and Oba) uses a static permittivity of 6.3 to 7.5 by axis.", "The 4f electrons of Dy are held in the core, so any band edge, level or trapping that they would bring is left out.", "Each charge's spin was chosen at a k-point that splits degenerate levels, and in PBEsol unless another came close there, so a higher one may be the true one. Only the nearest neighbours are listed, so longer bonds may be left out.", "The remaining notes are on the crystal's structure and ground state.", "r²SCAN+rVV10 puts Cu's and Ag's filled d levels too high, so such a compound's gap is typically 0.6 to 1.1 eV too narrow, and can close."], "caution": "Some of these results are doubtful; see the notes after them.", "structure": {"origin_choice": 2, "cell": {"a": 5.737, "b": 13.816, "c": 24.436}, "sites": [["Rb", "16g", 0.125, 0.125, 0.4457], ["Cu", "8a", 0.125, 0.125, 0.125], ["Ta", "8b", 0.125, 0.125, 0.625], ["Se", "32h", 0.1198, 0.2747, 0.9314]], "relaxed_in": "r²SCAN+rVV10", "starting_structure": "a measured one from the Crystallography Open Database"}, "values": {"host_band_gap_eV": 3.83, "stable_charges": [2, 1, 0, -1], "transition_levels": [{"charges": "+2/+1", "above_valence_band_eV": 0.76, "below_conduction_band_eV": 3.07}, {"charges": "+1/0", "above_valence_band_eV": 1.62, "below_conduction_band_eV": 2.21}, {"charges": "0/-1", "above_valence_band_eV": 3.16, "below_conduction_band_eV": 0.67}]}, "ground_state": {"method": "r²SCAN+rVV10", "program": "our DFT code", "energy_above_hull_meV_per_atom": 0, "magnetic_order": "none"}, "notes_on_the_results": {"notes": ["VASP then ran DD-RSH-CAM on five of the defect's structures and on the perfect cell, with the atoms held. Those are the states that were stable in r²SCAN or might become so, and the hybrid hasn't tested any other charge. The valence-band top is the perfect cell's highest level, moved by r²SCAN's step from its k-point to the true top, and the gap of 3.8 eV is DD-RSH-CAM's by our DFT code. These values leave out spin–orbit coupling, which narrows the ground state's gap by 0.04 eV. DD-RSH-CAM's share of exact exchange falls from 100% at short range to 22% at long range, which is the inverse of the crystal's electronic permittivity, and is half way between at 0.4 Å. Where a band edge is made of d levels whose shell isn't full, DD-RSH-CAM's gap can be far too wide: by 1 to 3 eV in the monoxides from MnO to NiO (Liu et al., 2020, J. Phys.: Condens. Matter 32, 015502). In our tests it is 0.7 eV too wide in TiO₂, whose shell is empty, and in LiCoO₂, whose cobalt has no moment, it is 6.5 eV where HSE06 gives 4.2. In our tests DD-RSH-CAM gives Cu₂O its measured gap, but makes those of CuCl, CuBr and CuI 0.5 to 0.8 eV too wide.", "As the Fermi level rises through the gap, the defect's charge goes from +2 to +1, then 0, then −1. (+2/+1) lies 0.76 eV above the valence-band top and 3.07 eV below the conduction-band bottom. (+1/0) lies 1.62 eV above the valence-band top and 2.21 eV below the conduction-band bottom. (0/−1) lies 3.16 eV above the valence-band top and 0.67 eV below the conduction-band bottom.", "Counting from the valence-band top, the study from r²SCAN+rVV10's energies, in HSE06's gap of 2.9 eV, has (+2/+1) at 0.17 eV; (+1/0) at 1.21 eV; (0/−1) at 2.47 eV. That puts (+2/+1) 2.74 eV, (+1/0) 1.69 eV and (0/−1) 0.44 eV below HSE06's conduction-band bottom.", "At a charge of +2, it has 4 Se at 2.63 to 2.75 Å and 1 Ta at 3.16 Å, where Cu had 4 Se at 2.44 Å and 2 Ta at 2.87 Å (of which 1 Ta is now 3.29 Å away), and lies 0.7 Å off the site. At a charge of +1, with one unpaired electron and 90% of the atoms' spin on one Dy and two Ta, it has 4 Se at 2.68 Å and 2 Ta at 3.10 Å, where Cu had 4 Se at 2.44 Å and 2 Ta at 2.87 Å. At a charge of 0, with two unpaired electrons and 90% of the atoms' spin on two Ta and one Dy, it has 4 Se at 2.68 Å and 2 Ta at 3.09 Å, where Cu had 4 Se at 2.44 Å and 2 Ta at 2.87 Å. At a charge of −1, with one unpaired electron and 78% of the atoms' spin on two Ta, it has 4 Se at 2.69 Å and 2 Ta at 3.03 Å, where Cu had 4 Se at 2.44 Å and 2 Ta at 2.87 Å.", "In r²SCAN another spin lay about as low at a charge of 0. The hybrid wasn't run with that spin, so such a charge may be more stable than it seems here."]}, "run_times": {"this_property": ["Our DFT code, r²SCAN DFPT permittivity and Born charges with their ground state (16 atoms, 40 k-points, further k-points of its own for the field's response): 22 s on 16 vCPUs (AMD EPYC).", "Our DFT code, RPA@r²SCAN dielectric matrix at one q-point with its ground state (16 atoms, 3 k-points, 2,020 empty bands, 150 eV screening cutoff): 2.9 min on 16 vCPUs (Intel Xeon).", "Our DFT code, DD-RSH-CAM single point (16 atoms, 24 k-points): 7.7 min on 16 vCPUs (Intel Xeon).", "Our DFT code, DD-RSH-CAM's screened stand-in single point with band energies (16 atoms, 24 k-points, bands at 4 k-points): 7.6 min on 16 vCPUs (Intel Xeon).", "Our DFT code, r²SCAN single point, 2 runs (16 atoms): 17 s (20 k-points) and 29 s (80 k-points) on 4 vCPUs (AMD EPYC).", "Our DFT code, r²SCAN single point with band energies, 2 runs (16 atoms, 20 k-points): 12 s (bands at 27 k-points) and 17 s (bands at 64 k-points) on 16 vCPUs (AMD EPYC).", "Our DFT code, HSE06 single point with band energies (16 atoms, 24 k-points, bands at 4 k-points): 3.4 min on 16 vCPUs (Intel Xeon).", "Our DFT code, r²SCAN single point with band energies (16 atoms, 75 k-points, bands at 4 k-points): 32 s on 4 vCPUs (Intel Xeon).", "Our DFT code, r²SCAN DFPT Γ-point phonons, permittivity and Born charges with their ground state (16 atoms, 40 k-points, further k-points of its own for the field's response): 76 s on 16 vCPUs (Intel Xeon).", "pydefect, finite-size charge corrections, 22 runs: 1 to 3 s each on 4 vCPUs (AMD EPYC), summing to 58 s.", "Its runs, timed or not, include those on the perfect crystal, and the semilocal search for the defect's structures."]}}